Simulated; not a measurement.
{"formula": "CaNb2O6", "space_group": "Pbcn", "property": "quasiparticle band gap", "method": {"name": "G₀W₀ from r²SCAN, without phonons or spin–orbit coupling, but for the values that name the coupling", "program": "dft", "known_error": "In our tests on 47 oxides of early transition metals, G₀W₀ from r²SCAN was nearly always too wide: by 0.3 eV on average against ten band gaps, and by 1.2 against 37 edges of absorption. With Ti, V or Cr that is probably partly because our basis is incomplete."}, "notes": ["For the gap with spin–orbit coupling, each band edge is moved as the coupling moves it in r²SCAN.", "Excitons absorb light below this gap: by some tens of meV in a covalent semiconductor, by up to several tenths of an eV in an oxide, and by 1 to 4 eV where molecular ions or separate groups, such as NO₂⁻ or VO₄³⁻, hold them.", "The DFT code gives the quasiparticle levels, and our own scripts extrapolate them in plane waves and k-points and interpolate them onto a denser mesh of k-points.", "Coordinates of k are in the reciprocal axes of the conventional cell."], "caution": "Some of these results are doubtful; see the notes after them.", "values": {"band_gap_eV": 5.79, "gap_type": "indirect, but nearly direct", "valence_top_at": "near k = (0, 0, 0.32)", "conduction_bottom_at": "Γ", "least_direct_gap_eV": 5.89, "least_direct_gap_at": "Γ", "numerical_error_eV": 0.07, "quasiparticle_weight_at_valence_top": 0.76, "quasiparticle_weight_at_conduction_bottom": 0.79, "gap_between_the_same_states_in_r²SCAN_eV": 4.22, "gap_between_the_same_states_with_bare_exchange_eV": 15.0, "band_gap_with_spin_orbit_eV": 5.79, "least_direct_gap_with_spin_orbit_eV": 5.89}, "structure": {"cell": {"a": 15.001, "b": 5.784, "c": 5.218}, "sites": [["Ca", "4c", 0, 0.2221, 0.25], ["Nb", "8d", 0.1651, 0.3138, 0.7009], ["O", "8d", 0.0884, 0.0986, 0.5954], ["O", "8d", 0.0997, 0.4304, 0.9916], ["O", "8d", 0.243, 0.3599, 0.3766]], "relaxed_in": "r²SCAN", "starting_structure": "a measured one from the Crystallography Open Database"}, "ground_state": {"method": "r²SCAN", "program": "dft", "energy_above_hull_meV_per_atom": 0, "band_gap_eV": 4.22, "magnetic_order": "none"}, "notes_on_the_results": {"notes": ["Other k-points, in another valley or along a flat band, lie so near an edge in energy that whether the gap is direct is too close to tell.", "On 18 k-points, with the screening and the empty bands cut off at 100 eV, G₀W₀'s gap is an unconverged 5.61 eV. Extrapolating the mesh, from 9 and 18 points, changes that by −0.01 eV. Extrapolating the basis, by runs with harder PAW files and cutoffs of up to 260 eV on a coarser mesh, and by a remainder that is fitted to higher cutoffs in small cells, changes it by +0.19 eV. The numerical error is about ±0.07 eV, mostly from the basis.", "Spin–orbit coupling changes r²SCAN's gap by under 0.02 eV."]}, "run_times": {"this_property": ["G₀W₀@r²SCAN quasiparticle energies with their ground state, 3 runs (36 atoms): from 3.1 min (2 k-points, 1,250 bands, 105 eV screening cutoff) to 13 min (2 k-points, 2,323 bands, 165 eV screening cutoff) on 16 vCPUs, summing to 21 min.", "G₀W₀@r²SCAN quasiparticle energies with their ground state, 2 runs (36 atoms): 15 min (18 k-points, 1,172 bands, 100 eV screening cutoff) and 24 min (2 k-points, 4,454 bands, 260 eV screening cutoff) on 60 vCPUs.", "G₀W₀@r²SCAN quasiparticle energies with their ground state (36 atoms, 2 k-points, 1,172 bands, 100 eV screening cutoff): 5.5 min on 4 vCPUs (Intel Xeon).", "r²SCAN single point with band energies, 2 runs (36 atoms, 24 k-points): 17 s (bands at 6 k-points) and 29 s (bands at 2 k-points) on 4 vCPUs.", "r²SCAN+SOC single point with band energies (36 atoms, 24 k-points, with a search for the band edges): 19 min on 16 vCPUs (AMD EPYC).", "Together these used 50 vCPU-hours."]}}